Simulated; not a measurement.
{"formula": "Sr6IrSb2", "space_group": "P-62m", "property": "relaxed structure and formation energy", "method": {"name": "r²SCAN+rVV10", "program": "dft"}, "notes": ["A learned potential took the relaxation's first steps, and DFT finished it. No distortion of lower symmetry was looked for, except any that an order of spins or orbitals brings, so the crystal may be unstable against one.", "The hull is built from a list of measured and predicted phases of these elements, in the same method. Most of those were relaxed by a learned potential and then loosely by DFT, which in a few left the potential's cell as it was.", "In our tests the cohesive energies of 22 transition metals missed by 0.4 eV per atom on average, and a compound carries its elements' errors in proportion.", "A label such as Sr1 counts that element's sites, in the structure's order.", "The formation energy is relative to fcc Sr (ferromagnetic in r²SCAN+rVV10, unlike the real metal; the moments lower that metal by about 8 meV per Sr atom), fcc Ir and rhombohedral Sb.", "Our list of phases has no other structure of this formula, so none was compared.", "The calculation leaves out spin–orbit coupling, which is strong on Ir, and can change or remove the moments, and with them the order and any gap.", "r²SCAN+rVV10 can give a metal moments that are too large, or that the real one lacks, and can choose the wrong order."], "caution": "Some of these results are doubtful; see the notes after them.", "structure": {"cell": {"a": 8.65, "c": 4.749}, "sites": [["Sr", "3f", 0.4018, 0, 0], ["Sr", "3g", 0.7585, 0, 0.5], ["Ir", "1a", 0, 0, 0], ["Sb", "2d", "1/3", "2/3", 0.5]], "relaxed_in": "r²SCAN+rVV10", "before_relaxation": {"source": "a calculated one from the Alexandria database", "space_group": "P-62m", "cell": {"a": 8.766, "c": 4.731}, "sites": [["Sr", "3f", 0.4028, 0, 0], ["Sr", "3g", 0.7582, 0, 0.5], ["Ir", "1a", 0, 0, 0], ["Sb", "2d", "1/3", "2/3", 0.5]]}}, "values": {"formation_energy_eV_per_atom": -0.737, "energy_above_hull_meV_per_atom": 65, "cohesive_energy_eV_per_atom": 3.5, "band_gap_eV": 0.0, "states_at_fermi_level_per_eV_per_atom": 0.38, "unenhanced_sommerfeld_coefficient_mJ_per_K2_per_mol_of_atoms": 0.89, "density_g_per_cm3": 5.19, "volume_Å3_per_atom": 34.19, "magnetic_order": "antiferromagnetic", "kind_of_order_is_decided_in_this_method": true, "net_moment_μB_per_formula_unit": 0.0, "dimensions_of_bonding": 3, "is_polar": false, "nearest_neighbours_Å": {"Sr–Ir": 3.16, "Sr–Sb": 3.35}, "neighbours": {"Sr1": "1 Ir at 3.48 Å, 4 Sb at 3.55 Å and 6 Sr (4 at 3.85 and 2 at 3.89 Å)", "Sr2": "2 Ir at 3.16 Å, 2 Sb at 3.35 Å and 8 Sr (2 at 3.62, 4 at 3.85 and 2 at 3.89 Å)", "Ir": "9 Sr (6 at 3.16 and 3 at 3.48 Å) [tricapped trigonal prism]", "Sb": "9 Sr (3 at 3.35 and 6 at 3.55 Å) [tricapped trigonal prism]"}, "lowest_mixture_of_other_formulas": [{"formula": "Sr5Sb3", "space_group": "P6_3/mcm", "share_of_atoms": 0.593, "formation_energy_eV_per_atom": -1.224, "structure_is_from": "the Materials Project"}, {"formula": "Sr6Ir", "space_group": "Pnma", "share_of_atoms": 0.259, "formation_energy_eV_per_atom": -0.128, "structure_is_from": "Alexandria"}, {"formula": "SrIr", "space_group": "P6_3/mmc", "share_of_atoms": 0.148, "formation_energy_eV_per_atom": -0.297, "structure_is_by_analogy": true}], "energy_above_that_mixture_meV_per_atom": 65}, "notes_on_the_results": {"notes": ["The states at the Fermi level are averaged over about 0.1 eV. Its bands overlap so little that this average may be what gives it most of them, so they and the Sommerfeld coefficient are only rough.", "Any gap is under 0.05 eV, as the valence and conduction bands touch or nearly do. They are at most 0.01 eV apart.", "Its bands and formation energy have no values with spin–orbit coupling, since the further runs for that didn't find the crystal's magnetic state again. Those runs have no gap, with the coupling or without it."], "on_the_method": {"known_error": "On compounds with a large volume per atom in our tests, it missed measured formation enthalpies by 0.06 eV per atom and volumes by 1.7% on average. Its competing phases and elements may have used any of our builds. Put on one zero, their energies agreed within 0.13 meV per atom in nine of ten, but about one magnetic run in fifty ended in another state."}}, "run_times": {"relaxation_and_ground_state": ["The learned potential PET-MAD, first guess at the structure, which DFT may not use (9 atoms): 12 s on 4 vCPUs (AMD EPYC).", "r²SCAN+rVV10 single point, 3 runs (9 atoms): from 11 s (128 k-points, light settings) to 20 s (128 k-points, spin-polarised, light settings) on 4 vCPUs (AMD EPYC), summing to 48 s.", "r²SCAN+rVV10 single point, 5 runs (spin-polarised): from 13 s (18 atoms, 4×4×4 k-mesh, light settings) to 34 s (18 atoms, 6×6×6 k-mesh) on 16 vCPUs (AMD EPYC), summing to 1.8 min.", "r²SCAN+rVV10 relaxation, 2 runs (spin-polarised): 18 s (9 atoms, 200 k-points, 4 steps) and 42 s (18 atoms, 100 k-points, 5 steps) on 16 vCPUs (AMD EPYC).", "r²SCAN+rVV10 single point with band energies (18 atoms, 6×6×6 k-mesh, bands at 58 k-points, spin-polarised): 78 s on 16 vCPUs (AMD EPYC).", "r²SCAN+rVV10 single point with density of states, 2 runs (18 atoms, 48 k-points, 384-point k-mesh for the density of states, spin-polarised): 64 to 69 s each on 16 vCPUs (AMD EPYC).", "r²SCAN+rVV10+SOC single point with density of states (18 atoms, 48 k-points, 384-point k-mesh for the density of states): 7.0 min on 16 vCPUs (AMD EPYC).", "r²SCAN+rVV10+SOC single point with band energies, 2 runs (18 atoms, 48 k-points): 53 s (bands at 9 k-points) and 2.7 min (with a search for the band edges over many further k-points) on 16 vCPUs (AMD EPYC).", "Together these used 4.6 vCPU-hours."]}}